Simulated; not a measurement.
{"formula": "Rb3ScV2O8", "space_group": "P-3m1", "property": "refractive index and optical absorption", "method": {"name": "r²SCAN by independent particles, moved to HSE06's gap, without excitons, local fields, phonons or spin–orbit coupling", "program": "dft", "known_error": "In our tests on 54 crystals with direct gaps over 1.2 eV, it missed the refractive index measured below the gap by 3% on average, while Abbe numbers were about a quarter too high, and absorption near the edge was often only half the measured."}, "notes": ["The onsets share the error of HSE06's gap. In our tests on 35 oxides of early transition metals to which it gave over 4 eV, HSE06's gap was always wider than the measured one, mostly an edge of absorption, by 1.0 eV on average.", "The remaining notes are on the crystal's structure and ground state.", "In a chromate or an alkali metal's vanadate, the gap in r²SCAN can be too wide, as four were by 15 to 23% in our tests."], "values": {"refractive_index_at_long_wavelengths": 1.87, "electronic_permittivity": 3.49, "refractive_index_at_589_nm": 1.91, "refractive_index_at_589_nm_by_polarisation": {"across c": 1.9, "along c": 1.94}, "birefringence_at_long_wavelengths": 0.036, "birefringence_at_589_nm": 0.037, "abbe_number": 28, "onset_of_direct_absorption_at_1_per_μm_eV": 4.84, "onset_above_band_gap_eV": 0.12, "onset_of_direct_absorption_at_10_per_μm_eV": 5.21, "direct_absorption_at_589_nm_per_μm": 0, "efficiency_of_an_ideal_solar_cell_0.5_μm_thick_by_direct_absorption_percent": 0.0}, "structure": {"cell": {"a": 5.839, "c": 7.793}, "sites": [["Rb", "1a", 0, 0, 0], ["Rb", "2d", "1/3", "2/3", 0.2934], ["Sc", "1b", 0, 0, 0.5], ["V", "2d", "1/3", "2/3", 0.73], ["O", "2d", "1/3", "2/3", 0.9417], ["O", "6i", 0.1712, 0.8288, 0.6568]], "relaxed_in": "r²SCAN", "starting_structure": "a calculated one from the Materials Project"}, "ground_state": {"method": "r²SCAN", "program": "dft", "energy_above_hull_meV_per_atom": 0, "magnetic_order": "none"}, "notes_on_the_results": {"notes": ["Every transition is moved up by 1.16 eV, which makes the least direct gap 4.83 eV, as in HSE06. The band gap in HSE06 is 4.72 eV, and without phonons nothing is absorbed between the two.", "The transition across r²SCAN's least direct gap, at Γ, is forbidden or nearly so: its Kane energy 2|p|²/m is under 0.01 eV. The first transition at that point whose mean Kane energy is 1 eV or more lies 0.12 eV higher.", "Up to 12 eV, the mean ε₂, smoothed by 0.1 eV, has 5 peaks, of which the lowest in energy and the most prominent are 4.1 at 5.6 eV, 5.2 at 6.5 eV, 3.6 at 8.0 eV and 4.4 at 9.2 eV."]}, "run_times": {"this_property": ["HSE06 single point with band energies (14 atoms, 36 k-points, bands at 3 k-points): 18 s on 16 vCPUs (Intel Xeon).", "r²SCAN single point with independent-particle optics (14 atoms, 100 k-points, 119 bands, k·p interpolation between the k-points): 74 s on 4 vCPUs (Intel Xeon).", "r²SCAN single point with independent-particle optics (14 atoms, 100 k-points, 1 k-point for the optics, 42 empty bands): 18 s on 4 vCPUs (Intel Xeon).", "Together these used 11 vCPU-minutes."]}}